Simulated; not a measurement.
{"formula": "La10Bi8O27", "space_group": "P1", "property": "surface energy and band edges", "of": {"face": "(0 1 1)", "terminations": ["2 Bi (out of La4Bi2), with 2 O at 0.87 Å, 4 O at 1.11 Å, 3 La at 2.49 Å, La (out of LaBi2) at 2.72 Å and 6 O at 3.99 Å beneath it as cut", "2 Bi (out of LaBi2), with 2 O at 0.86 Å, 4 O at 1.09 Å, 4 La (out of La4Bi2) at 2.56 Å and 6 O at 3.99 Å beneath it as cut"]}, "method": {"name": "r²SCAN on a slab", "program": "dft"}, "notes": ["The cut isn't flat, but goes round some atoms.", "The cut breaks 8.1 La–O (2.46 to 2.54 Å) bonds per nm², for the two new faces together.", "The slab's two sides differ, so its energy and stress are their means, and any pair of numbers is in the order of the terminations.", "The slab is bare and stoichiometric. A learned potential (PET-OMat) chose its cut.", "The values leave out spin–orbit coupling.", "The remaining notes are on the crystal's structure and ground state.", "The gap in r²SCAN is typically 20 to 30% too narrow, by our tests.", "With spin–orbit coupling a gap in r²SCAN is usually too narrow, so it needn't be nearer the real one than the gap without."], "caution": "Some of these results are doubtful; see the notes after them.", "values": {"mean_surface_energy_J_per_m2": null, "ionisation_energy_eV": null, "electron_affinity_eV": null}, "structure": {"cell": {"a": 8.222, "b": 10.399, "c": 10.429, "alpha": 70.92, "beta": 78.59, "gamma": 78.57}, "sites": [["La", "1a", 0, 0, 0], ["La", "1a", 0.0014, 0.6818, 0.3094], ["La", "1a", 0.1707, 0.6763, 0.6381], ["La", "1a", 0.1753, 0.3406, 0.9488], ["La", "1a", 0.3389, 0.6752, 0.9698], ["La", "1a", 0.497, 0.7013, 0.3037], ["La", "1a", 0.5022, 0.0086, 0.9674], ["La", "1a", 0.6756, 0.6463, 0.6429], ["La", "1a", 0.6785, 0.3342, 0.9497], ["La", "1a", 0.8353, 0.6769, 0.9687], ["Bi", "1a", 0.0075, 0.3419, 0.6424], ["Bi", "1a", 0.1725, 0.0029, 0.3022], ["Bi", "1a", 0.3326, 0.3637, 0.2845], ["Bi", "1a", 0.3371, 0.9797, 0.6652], ["Bi", "1a", 0.4979, 0.3438, 0.6406], ["Bi", "1a", 0.6719, 0.0012, 0.3021], ["Bi", "1a", 0.8397, 0.3643, 0.2864], ["Bi", "1a", 0.8373, 0.9808, 0.6658], ["O", "1a", 0.0431, 0.7497, 0.075], ["O", "1a", 0.0712, 0.3894, 0.3207], ["O", "1a", 0.1142, 0.9199, 0.6191], ["O", "1a", 0.1307, 0.5862, 0.8797], ["O", "1a", 0.2032, 0.7845, 0.38], ["O", "1a", 0.2105, 0.0909, 0.081], ["O", "1a", 0.2249, 0.3947, 0.698], ["O", "1a", 0.2651, 0.9378, 0.8766], ["O", "1a", 0.3168, 0.5698, 0.2473], ["O", "1a", 0.3748, 0.3883, 0.0794], ["O", "1a", 0.41, 0.7677, 0.7074], ["O", "1a", 0.4487, 0.9499, 0.2537], ["O", "1a", 0.4641, 0.5655, 0.5521], ["O", "1a", 0.4678, 0.2662, 0.8583], ["O", "1a", 0.5419, 0.7694, 0.0549], ["O", "1a", 0.5602, 0.0284, 0.7241], ["O", "1a", 0.6341, 0.57, 0.893], ["O", "1a", 0.6997, 0.0894, 0.085], ["O", "1a", 0.7083, 0.7828, 0.3913], ["O", "1a", 0.7279, 0.3929, 0.6945], ["O", "1a", 0.7726, 0.5709, 0.2477], ["O", "1a", 0.8247, 0.9386, 0.8773], ["O", "1a", 0.8486, 0.7691, 0.7063], ["O", "1a", 0.8874, 0.385, 0.0819], ["O", "1a", 0.9471, 0.9462, 0.2503], ["O", "1a", 0.9696, 0.2532, 0.8624], ["O", "1a", 0.9745, 0.5599, 0.5581]], "relaxed_in": "r²SCAN", "starting_structure": "a calculated one from the Materials Project", "slab": {"atoms": 135, "thickness_A": 24.7, "surface_cell": {"a": 8.22, "b": 12.08, "gamma": 90.0}}}, "ground_state": {"method": "r²SCAN", "program": "dft", "energy_above_hull_meV_per_atom": 3, "magnetic_order": "none"}, "notes_on_the_results": {"notes": ["As cut, the slab has an electric field inside, from a polar cut or from charge that passes between its sides, and it wasn't relaxed. Another termination of this face needn't have one. Such a field tilts a slab's levels, and makes its energy depend on its thickness. So its figures are unreliable, and none is given as a value.", "The remaining notes are on the crystal's structure and ground state.", "The ground state's band edges weren't searched for again with spin–orbit coupling, so its gap with that may be too wide."], "on_the_method": {"known_error": "None applies, since it gives no value."}}, "run_times": {"this_property": ["The learned potential PET-OMat, first guess at the structure, which DFT may not use (45 atoms): 14 s on 4 vCPUs (AMD EPYC).", "The learned potential PET-OMat, screening and relaxations of candidate slabs, 7 runs: from 13 s (at most 128 atoms) to 6.7 min (at most 200 atoms, 2 faces) on 16 vCPUs, summing to 26 min.", "r²SCAN single point, 13 runs: from 19 s (45 atoms, 18 k-points) to 5.6 min (180 atoms, 6 k-points, cell with vacuum) on 16 vCPUs (AMD EPYC), summing to 32 min.", "r²SCAN single point, 3 runs (135 atoms, cell with vacuum): from 6.3 min (28 k-points) to 8.9 min (42 k-points) on 32 vCPUs (AMD EPYC), summing to 23 min.", "r²SCAN single point with band energies, 2 runs (45 atoms, bands at 1 k-point): 16 s (8 k-points) and 17 s (12 k-points) on 16 vCPUs (AMD EPYC).", "HSE06 single point with band energies (45 atoms, 12 k-points, bands at 2 k-points): 59 s on 32 vCPUs (AMD EPYC).", "Together these used 28 vCPU-hours.", "These runs were for 5 cuts of its faces together."]}}